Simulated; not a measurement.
{"formula": "Cs2LaGdS4", "space_group": "P-3m1", "property": "magnetic ground state among collinear orders", "method": {"name": "r²SCAN+rVV10", "program": "dft", "known_error": "On compounds whose moments are Gd's in our tests, it told rightly whether a magnet has a net moment or is an antiferromagnet in 74 of 88, and gave a net moment to 14 of the 68 antiferromagnets. Its competing phases and elements may have used any of our builds. Put on one zero, their energies agreed within 0.13 meV per atom in nine of ten, but about one magnetic run in fifty ended in another state."}, "notes": ["The moments are spins alone, and a site's is that within a sphere whose radius is about 0.4 of its atom's shortest bond.", "The gap in r²SCAN+rVV10 is typically 20 to 30% too narrow, by our tests.", "The nearest spins form triangles, whose three spins can't all be opposed. So a non-collinear order, which this search leaves out, may be lower."], "caution": "Some of these results are doubtful; see the notes after them.", "structure": {"cell": {"a": 4.204, "c": 16.055}, "sites": [["Cs", "2d", "1/3", "2/3", 0.254], ["La", "1a", 0, 0, 0], ["Gd", "1b", 0, 0, 0.5], ["S", "2d", "1/3", "2/3", 0.5896], ["S", "2d", "1/3", "2/3", 0.9022]], "relaxed_in": "r²SCAN+rVV10", "starting_structure": "a calculated one from the Open Quantum Materials Database"}, "values": {"magnetic_order": "antiferromagnetic", "kind_of_order_is_decided_in_this_method": true, "net_moment_μB_per_formula_unit": 0.0, "site_moments_μB": {"Gd": [6.98, -6.98]}, "list_of_orders": [{"order": "the ground state's order (spins opposed in 2/3 of the Gd–Gd pairs at 4.20 Å, 2/3 at 7.28 Å and all at 16.05 Å)", "energy_meV_per_magnetic_atom": -2.2}, {"order": "spins opposed in 2/3 of the Gd–Gd pairs at 4.20 Å, 2/3 at 7.28 Å and none at 16.05 Å", "energy_meV_per_magnetic_atom": -2.2}, {"order": "spins opposed in 2/3 of the Gd–Gd pairs at 4.20 Å, 1/3 at 7.28 Å and all at 16.05 Å", "energy_meV_per_magnetic_atom": -2.1}, {"order": "spins opposed in none of the Gd–Gd pairs at 4.20 Å, none at 7.28 Å and all at 16.05 Å", "energy_meV_per_magnetic_atom": 0.0}, {"order": "parallel spins", "energy_meV_per_magnetic_atom": 0}]}, "ground_state": {"method": "r²SCAN+rVV10", "program": "dft", "energy_above_hull_meV_per_atom": 9}, "notes_on_the_results": {"notes": ["By their coarse meshes of k-points, the list's energies can be several meV off.", "Spins are opposed in 2/3 of the Gd–Gd pairs at 4.20 Å. The spins form alternating (011) layers, 3.6 Å apart.", "This is the lowest state found from five collinear starts. The list's distances and energies, per Gd, are from rougher runs with fewer k-points, on the structure relaxed from parallel spins. With the full k-points, and relaxed only where that promised a gain, this state lies 2.1 meV per Gd below parallel spins. Relaxing this order promised next to no gain, so its structure is the one to which the parallel start relaxed."]}}